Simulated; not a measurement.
{"what": "The least recoil energy that knocks H off a surface, as in sputtering and in the ion step of plasma atomic layer etching", "surface": "bare Si(100), with buckled dimers (p(2×2)), then modified (added H: 16 in the cell, or 13.5 per nm²)", "kick": "It's given to the H atom, along the outward normal.", "series": "Other records change the material, its ending, the modifier, its coverage, the kicked atoms or the angle.", "method": "Born–Oppenheimer molecular dynamics in plane-wave PAW DFT, with r²SCAN in VASP, a cutoff of 400 eV and no dipole correction. It has a shifted 2×2 mesh, Gaussian smearing of 0.08 eV, whose free energy it follows, and the PAW files H and Si.", "search": "The kicked atoms are given one common velocity, and the rest start still, at 0 K. Velocity Verlet moves them on VASP's forces, with no thermostat and a time step that keeps each move under about 0.1 Å. As bonds stretch, the electrons are solved again from spin-polarised starts, and a lower state is taken. A trial near the threshold then goes back to about where that state became the lower. The energy that it still gains is added to the outward motion of the kicked atoms and their ligands. A trial ends once the leading atom has turned back, or has come clear, with whatever it carries, by 2.5 Å more than the covalent radii's sum and at least 4 Å, or by 0.8 Å less once it's over the whole slab and pulled by under 0.2 eV/Å. One that does neither in 1.6 ps or 700 steps, or that nears the slab's next image, counts as not leaving. One that is clear counts as leaving if it has energy to spare. That is its kinetic energy along the normal, less the binding that remains and the numerical drift of the total energy, of which a hot molecule, or one with atoms that weren't kicked, is charged only its rise's share. The binding comes from the slab and the fragment calculated apart, each neutral and as it stands. Kicks are tried until one that takes it off and one that doesn't lie within 6%. That assumes that a stronger kick never does less, which can fail where the atom runs into others or can take them with it. Where that seemed likely, a weaker kick was tried too.", "limits": "This is one site and one direction, and counts only the first flight. What leaves is taken to be neutral, and the electrons stay in their lowest state that was found. Their total spin is free to change, which a real flight may be too quick for, and would then cost more. There are no vibrations, which would spread the threshold, and no spin–orbit coupling, which would lower it for a heavy open-shell atom. It isn't the ion energy at which sputtering begins, since an ion passes on only part of its energy, and that has to be turned outwards.", "check_against_measurements": "Three thresholds in r²SCAN were checked against electron-beam damage. A threshold's largest part is the energy to free an atom, which was checked by 24 elements' cohesive energies, without zero-point or spin–orbit terms. In r²SCAN those are a mean of 0.36 eV (6%) off, and the differences between elements 0.51 eV (25%), of which 94% have the right sign. The three thresholds meet the marks that were set beforehand, but those differences miss theirs, of 20%, so a comparison between elemental solids is rough. Its bonds to other elements weren't checked.", "slab": "H₃₂Si₅₆, over 118 Å². The slab was cut from the bulk crystal, with 7 atomic layers and an H-capped back. The lowest 2 layers and their H are held. Of the surface before its modification: The p(2×2) buckling stands in for the real face's closely related c(4×2). The modified layer is the lowest, in r²SCAN+rVV10 in our DFT code, of those that learned potentials proposed after 18,906 trial structures. A plasma leaves a layer that is less ordered, and often thicker. Its lattice is r²SCAN+rVV10's, from our DFT code. Its free atoms were relaxed in r²SCAN in VASP, to a largest force of 0.03 eV/Å.", "threshold_in_r²SCAN": {"eV": 4.18, "between_eV": [4.111, 4.337], "found": "where the spare energy vanishes, by interpolation", "the_H_leaves_just_above_it_as": "H", "ratio_to_the_frozen_removal_energy": 1.09}, "the_kicked_atoms": {"about": "In r²SCAN, before the kick. Bonds are judged by distance, up to 1.25 times the covalent radii's sum, but none is counted between a compound's cations, and only one for an H on a non-metal. Bader's charges scatter by about 0.1 e between like atoms, and divide a bond between the host's own atoms unreliably.", "kicked_mass_Da": 1.0, "depth_of_the_H_under_the_highest_atom_Å": 0.0, "bonds_to_the_rest_Å": {"H–Si": [1.49]}, "Bader_charges_e": {"the_kicked_H": -0.63, "mean_of_the_atoms_that_hold_it": {"Si": 1.96}}, "the_slab's_gap_on_these_k_points_eV": 1.91}, "frozen_removal_energy": {"about": "The energy to take the kicked atoms far away with every atom frozen, theirs and the slab's, as single points on the r²SCAN structure. The slab and the free atoms are each neutral, and each the lowest that a few starting spins led to. The other methods start from r²SCAN's electronic states, and only rVV10 has long-range dispersion. Nothing relaxes, so it's more than a desorption energy.", "eV": {"r²SCAN": 3.83, "r²SCAN+rVV10": 3.83, "PBEsol": 3.85, "RPBE": 3.69, "HSE06": 3.81}, "the_methods": "agree that it costs energy", "spread_eV": 0.16, "spread_%_of_r²SCAN's": 4.1, "moments_in_r²SCAN_μB": {"free H": 1, "the slab that is left": 1.0}}, "trials_in_r²SCAN": [{"kick_eV": 4.111, "outcome": "H comes clear, but would fall back", "after_fs": 26, "steps_calculated": 37, "highest_rise_Å": 2.54, "kinetic_energy_along_the_normal_eV": 0.02, "binding_that_remains_eV": 0.08, "spare_eV": -0.06, "gained_by_changes_of_spin_state_eV": 0.01, "drift_of_the_total_energy_%_of_the_kick": -0.1}, {"kick_eV": 4.337, "outcome": "H leaves", "after_fs": 19, "steps_calculated": 34, "highest_rise_Å": 2.67, "kinetic_energy_along_the_normal_eV": 0.24, "binding_that_remains_eV": 0.08, "spare_eV": 0.16, "gained_by_changes_of_spin_state_eV": 0.02, "drift_of_the_total_energy_%_of_the_kick": 0.0}, {"kick_eV": 5.656, "outcome": "H leaves", "after_fs": 12, "steps_calculated": 31, "highest_rise_Å": 2.7, "kinetic_energy_along_the_normal_eV": 1.66, "binding_that_remains_eV": 0.08, "spare_eV": 1.59, "gained_by_changes_of_spin_state_eV": 0.01, "drift_of_the_total_energy_%_of_the_kick": 0.0}], "the_slowest_flight_that_left": {"about": "In r²SCAN, after the kick of 4.337 eV. The rise, the kinetic energy and the pull are along the normal, for the centre of mass of the kicked atoms with any ligands that hung on them, less any that have broken away. Their moment is that within the PAW spheres, which hold only part of it.", "columns": ["fs", "rise_Å", "kinetic_energy_eV", "the_cell's_potential_energy_eV", "pull_back_eV_per_Å", "moment_μB"], "rows": [[1.93, 0.54, 3.54, 0.78, 2.5, 0.0], [4.19, 1.06, 2.11, 2.09, 2.72, 0.0], [7.17, 1.55, 0.99, 3.07, 1.47, 0.26], [11.07, 2.01, 0.52, 3.5, 0.72, 0.33], [17.61, 2.55, 0.26, 3.77, 0.25, 0.36]], "hardest_pull_eV_per_Å": 2.79, "at_a_rise_of_Å": 0.89, "as_H_comes_clear": {"angle_from_the_normal_deg": 45, "kinetic_energy_of_its_sideways_motion_eV": 0.24, "kinetic_energy_of_the_slab_eV": 0.05, "largest_move_of_an_atom_of_the_slab_Å": 0.09}}, "least_energy_of_a_particle_that_could_give_the_kick": {"about": "By the kinematics of one elastic head-on collision, from the r²SCAN threshold. They hold only for one direct hit from behind the atom, as by an electron that has crossed a thin foil, and aren't thresholds for a plasma's ions.", "an_ion_eV": {"He": 6.5, "Ne": 23.0, "Ar": 43.5, "Kr": 88.9, "Xe": 138.0}, "an_electron_keV": 1.92}, "tests_of_the_method": {"The frozen removal energy in r²SCAN on a Γ-centred 3×3 mesh": {"eV": 3.83, "difference_eV": 0.0, "difference_%": 0.0}}, "structure": {"about": "In Å, with atoms counted from 0.", "cell": [[10.872, 0.0, 0.0], [0.0, 10.872, 0.0], [0.0, 0.0, 26.2]], "symbols": ["Si", "Si", "Si", "Si", "Si", "Si", "Si", "Si", "Si", "Si", "Si", "Si", "Si", "Si", "Si", "Si", "H", "H", "H", "H", "H", "H", "H", "H", "H", "H", "H", "H", "H", "H", "H", "H", "Si", "Si", "Si", "Si", "Si", "Si", "Si", "Si", "Si", "Si", "Si", "Si", "Si", "Si", "Si", "Si", "Si", "Si", "Si", "Si", "Si", "Si", "Si", "Si", "Si", "Si", "Si", "Si", "Si", "Si", "Si", "Si", "Si", "Si", "Si", "Si", "Si", "Si", "Si", "Si", "H", "H", "H", "H", "H", "H", "H", "H", "H", "H", "H", "H", "H", "H", "H", "H"], "positions": [[5.436, 5.436, 2.928], [8.154, 8.154, 2.928], [5.436, 0.0, 2.928], [8.154, 2.718, 2.928], [0.0, 5.436, 2.928], [2.718, 8.154, 2.928], [0.0, 0.0, 2.928], [2.718, 2.718, 2.928], [9.513, 6.795, 4.287], [1.359, 9.513, 4.287], [9.513, 1.359, 4.287], [1.359, 4.077, 4.287], [4.077, 6.795, 4.287], [6.795, 9.513, 4.287], [4.077, 1.359, 4.287], [6.795, 4.077, 4.287], [4.622, 4.638, 2.007], [6.25, 6.233, 2.007], [7.356, 7.339, 2.007], [8.951, 8.968, 2.007], [4.644, 10.056, 2.0], [6.227, 0.815, 2.0], [7.338, 1.927, 2.0], [8.969, 3.509, 2.0], [0.791, 6.251, 2.0], [10.08, 4.62, 2.0], [3.533, 8.945, 2.0], [1.903, 7.362, 2.0], [0.814, 0.798, 2.007], [10.057, 10.074, 2.007], [1.92, 1.904, 2.007], [3.515, 3.532, 2.007], [8.135, 5.44, 5.645], [0.0, 8.148, 5.645], [8.159, -0.004, 5.645], [10.88, 2.696, 5.647], [2.721, 5.432, 5.636], [5.443, 8.162, 5.644], [2.71, 10.892, 5.648], [5.442, 2.718, 5.652], [1.359, 6.78, 6.991], [4.1, 9.552, 6.979], [1.359, 1.354, 7.054], [4.077, 4.085, 7.004], [6.787, 6.805, 7.026], [9.512, 9.507, 7.01], [6.811, 1.36, 7.008], [9.484, 4.041, 6.962], [-0.036, 5.378, 8.295], [2.739, 8.186, 8.288], [-0.019, -0.027, 8.404], [2.725, 2.755, 8.393], [5.396, 5.466, 8.384], [8.166, 8.151, 8.391], [5.459, 10.89, 8.376], [8.155, 2.716, 8.385], [4.005, 6.839, 9.725], [6.792, 9.506, 9.742], [4.156, 1.443, 9.723], [6.792, 4.119, 9.7], [9.551, 6.748, 9.692], [1.32, 9.391, 9.706], [9.513, 1.359, 9.766], [1.318, 4.106, 9.734], [2.2, 5.924, 10.944], [5.26, 8.305, 11.058], [-0.285, 3.068, 13.284], [5.366, 2.908, 11.07], [8.255, 5.353, 11.017], [11.337, 7.596, 10.937], [8.273, 10.736, 11.081], [0.252, 2.483, 11.069], [7.583, 11.406, 12.213], [-0.035, 4.509, 13.539], [2.128, 10.174, 10.669], [2.567, 5.579, 12.347], [10.975, 7.971, 12.333], [9.175, 4.356, 11.625], [3.367, 0.615, 10.662], [1.313, 1.444, 11.228], [0.592, 2.273, 14.182], [7.586, 6.066, 12.135], [4.4, 3.861, 11.687], [4.324, 9.296, 11.658], [6.077, 2.213, 12.173], [5.926, 7.596, 12.181], [-1.699, 2.76, 13.61], [9.245, 9.769, 11.67]], "held_atoms": [0, 1, 2, 3, 4, 5, 6, 7, 8, 9, 10, 11, 12, 13, 14, 15, 16, 17, 18, 19, 20, 21, 22, 23, 24, 25, 26, 27, 28, 29, 30, 31], "kicked_atoms": [80], "direction_of_the_kick": [0, 0, 1], "moves_of_over_0.2_Å_by_the_end_of_the_trial_at_4.337_eV": {"H 80": [-0.83, 0.76, 2.67]}}, "run_times": ["r²SCAN relaxation in VASP (88 atoms): 310 s on 32 vCPUs (Intel Xeon).", "single point in VASP (r²SCAN), 7 runs (87 to 88 atoms): 100 to 320 s each on 32 vCPUs (AMD EPYC, Intel Xeon).", "single points of a free atom or molecule in VASP, in several spin states (r²SCAN) (1 atoms): 19 s on 16 vCPUs (Intel Xeon).", "a leg of a r²SCAN trajectory in VASP, 3 runs (88 atoms): 1,553 to 2,935 s each on 32 vCPUs (AMD EPYC, Intel Xeon).", "single points in VASP (r²SCAN, r²SCAN+rVV10, PBEsol, RPBE), 2 runs (87 to 88 atoms): 87 to 284 s each on 32 vCPUs (AMD EPYC, Intel Xeon).", "single points of a free atom or molecule in VASP, in several spin states (r²SCAN, r²SCAN+rVV10, PBEsol, RPBE) (1 atoms): 44 s on 16 vCPUs (Intel Xeon).", "r²SCAN single point in VASP, with Bader's charges by critic2 (88 atoms): 116 s on 32 vCPUs (AMD EPYC).", "single points in VASP (r²SCAN, HSE06), 2 runs (87 to 88 atoms): 784 to 1,026 s each on 32 vCPUs (AMD EPYC, Intel Xeon).", "single points of a free atom or molecule in VASP, in several spin states (r²SCAN, HSE06) (1 atoms): 64 s on 16 vCPUs (AMD EPYC)."]}